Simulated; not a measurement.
{"formula": "AcMg2NbN4", "space_group": "Pmn2_1", "property": "electric field gradients and quadrupole couplings", "method": {"name": "r²SCAN", "program": "dft", "known_error": "In our tests on 74 crystals, 83 quadrupole couplings of various elements lay typically 10% from the measured ones, and within 25% four times in five, though small ones can be far off."}, "notes": ["The gradients are for atoms at rest. Vzz is the tensor's principal value of largest size. A coupling is the size of eQVzz/h, for the isotope's tabulated quadrupole moment Q (Stone, IAEA, INDC(NDS)-0833, 2021). A site's number counts its element's sites in the structure's order.", "We haven't compared a gradient at Ac with measurement, so the known error doesn't cover it.", "The values leave out spin–orbit coupling.", "The remaining notes are on the crystal's structure and ground state.", "The gap in r²SCAN is typically 20 to 30% too narrow, by our tests."], "caution": "Some of these results are doubtful; see the notes after them.", "structure": {"cell": {"a": 7.59, "b": 5.842, "c": 5.569}, "sites": [["Mg", "4b", 0.2491, 0.1707, 0], ["Ac", "2a", 0, 0.3106, 0.4873], ["Nb", "2a", 0, 0.7007, 0.0045], ["N", "2a", 0, 0.3643, 0.9628], ["N", "2a", 0, 0.7305, 0.3538], ["N", "4b", 0.2086, 0.8423, 0.8687]], "relaxed_in": "r²SCAN", "starting_structure": "a calculated one from the Alexandria database"}, "values": {"sites": {"Mg": {"Vzz_1e21_V_per_m2": 0.89, "asymmetry": 0.57, "isotope": "25Mg", "quadrupole_coupling_size_MHz": 4.29, "highest_NQR_line_MHz": 1.22}, "Ac": {"Vzz_1e21_V_per_m2": 23.3, "asymmetry": 0.26}, "Nb": {"Vzz_1e21_V_per_m2": 6.11, "asymmetry": 0.78, "Vzz_axis": "at 88° to its shortest bond (to N)", "isotope": "93Nb", "quadrupole_coupling_size_MHz": 47.3, "highest_NQR_line_MHz": 7.47}, "N1": {"Vzz_1e21_V_per_m2": -2.0, "asymmetry": 0.93, "isotope": "14N", "quadrupole_coupling_size_MHz": 0.989, "highest_NQR_line_MHz": 0.971}, "N2": {"Vzz_1e21_V_per_m2": -1.56, "asymmetry": 0.99, "isotope": "14N", "quadrupole_coupling_size_MHz": 0.772, "highest_NQR_line_MHz": 0.771}, "N3": {"Vzz_1e21_V_per_m2": -1.66, "asymmetry": 0.55, "isotope": "14N", "quadrupole_coupling_size_MHz": 0.821, "highest_NQR_line_MHz": 0.728}}}, "ground_state": {"method": "r²SCAN", "program": "dft", "energy_above_hull_meV_per_atom": 2, "magnetic_order": "none"}, "notes_on_the_results": {"notes": ["By Löwdin's projections, Nb's d orbitals hold 3.54 electrons, and dxy + dx²−y² − (dxz + dyz)/2 − dz² is +0.04, with z along the axis of Vzz. These counts move charge from anions to cations, so they compare only between sites with like neighbours, and to about 0.03 electron. A positive imbalance makes Vzz more positive, but uneven p orbitals, which aren't counted, often outweigh it.", "Where the asymmetry is near 1, Vzz's sign and axis say little."]}, "run_times": {"this_property": ["r²SCAN single point with electric field gradients (16 atoms, 160 k-points): 27 s on 4 vCPUs (Intel Xeon).", "r²SCAN single point (16 atoms, 160 k-points): 48 s on 4 vCPUs (Intel Xeon).", "Together these used 5.0 vCPU-minutes."]}}